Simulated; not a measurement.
{"formula": "ZrS2", "space_group": "P-3m1", "property": "relaxed structure and ground state", "method": {"name": "r²SCAN+D3", "program": "dft", "in_general": "The crystal is relaxed with density functional theory in a plane-wave PAW code, using r²SCAN+D3, with spin. That is r²SCAN, a meta-GGA functional, with the D3(BJ) correction for dispersion forces. DFT starts from a learned potential's guess (PET-MAD or PET-OMat) where that lies near the starting structure, and from the starting structure too where the guess goes far. A few collinear magnetic orders are tried wherever a moment survives, and the relaxation keeps the starting symmetry unless such an order lowers it. All this is at 0 K, for perfectly ordered crystals, without zero-point energy, spin–orbit coupling or a Hubbard U. D3 adds an attraction between pairs of atoms, whose strength goes by their elements and their numbers of neighbours. It is used with Becke–Johnson damping and without its three-body term. D4 has one, but its pair terms differ too, since they depend on charges and have other fitted numbers. In the binding between layers, chains or molecules, that difference outweighed the triples in about half of 38 crystals that we compared. For some elements the pairs' strength can change abruptly with the number of neighbours, which put steps of up to 75 meV per atom in the energies of their measured crystals as we scaled the cells. Such steps turned up with Cr, Mn, Fe, Co, Ni, Ge, Mo, Tc, Ru, Pd, In, Sn, W, Re, Tl and Pb, though seldom with some of them."}, "structure": {"cell": {"a": 3.671, "c": 5.844}, "sites": [["Zr", "1a", 0, 0, 0], ["S", "2d", "1/3", "2/3", 0.2466]], "relaxed_in": "r²SCAN+D3", "starting_structure": "a calculated one from the Materials Project", "before_relaxation": {"space_group": "P-3m1", "cell": {"a": 3.691, "c": 6.041}, "sites": [["Zr", "1a", 0, 0, 0], ["S", "2d", "1/3", "2/3", 0.2379]]}}, "values": {"volume_Å3_per_atom": 22.73, "density_g_per_cm3": 3.78, "formation_energy_eV_per_atom": -1.797, "band_gap_eV": 1.17, "least_direct_gap_eV": 1.8, "magnetic_order": "none"}, "notes_on_the_results": {"notes": ["Relaxed ZrS₂: space group P-3m1, 3 atoms in the primitive cell, 22.73 Å³ per atom, 3.78 g/cm³", "Neighbours: Zr has 6 S at 2.56 Å [ZrS₆ octahedron]. S has 3 Zr at 2.56 Å. The shortest Zr–Zr distance is 3.67 Å.", "The strongest bonds, judged by their lengths, form layers, and the shortest contact between those is S–S at 3.64 Å.", "Formation energy: −1.797 eV per atom, from ω-Zr (space group P6/mmm; r²SCAN+D3 puts this form 16 meV per atom lower than hcp Zr) and orthorhombic S₈ (space group Fddd).", "Magnetism: no moments survive from a start with parallel spins.", "Band gap (r²SCAN+D3): 1.17 eV, indirect, from a point near k = (0.06, 0.03, 0) to L. The least direct gap is 1.80 eV, at Γ. Here k is in the reciprocal axes of the conventional cell."]}, "run_times": {"this_calculation": ["r²SCAN+D3 single point (3 atoms, 144 k-points, spin-polarised): 6 s on 4 vCPUs (Intel Xeon).", "r²SCAN+D3 relaxation, 2 runs (3 atoms): 12 s (144 k-points, 9 steps) and 15 s (700 k-points, 5 steps) on 4 vCPUs (Intel Xeon).", "r²SCAN+D3 single point with band energies, 2 runs (3 atoms, 144 k-points): 3 s (bands at 41 k-points) and 4 s (bands at 127 k-points) on 4 vCPUs.", "s-dftd3, D3 dispersion energies at several volumes (3 atoms): 1 s on 4 vCPUs (AMD EPYC).", "Together these used 2.7 vCPU-minutes."]}}